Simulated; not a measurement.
{"formula": "Ba2SrIn2As4", "space_group": "C2/m", "property": "refractive index and optical absorption", "method": {"name": "r²SCAN+rVV10 by independent particles, moved to HSE06's gap, without excitons, local fields, phonons or spin–orbit coupling", "program": "dft", "known_error": "In our tests on 54 crystals with direct gaps over 1.2 eV, it missed the refractive index measured below the gap by 3% on average, while Abbe numbers were about a quarter too high, and absorption near the edge was often only half the measured."}, "notes": ["Coordinates of k are in the reciprocal axes of the conventional cell."], "caution": "The crystal's structure or ground state is in some doubt; see the notes after the results.", "structure": {"cell": {"a": 16.618, "b": 4.342, "c": 7.875, "beta": 109.09}, "sites": [["Ba", "4i", 0.1242, 0, 0.5487], ["Sr", "2a", 0, 0, 0], ["In", "4i", 0.332, 0, 0.0136], ["As", "4i", 0.214, 0, 0.2047], ["As", "4i", 0.4771, 0, 0.2695]], "relaxed_in": "r²SCAN+rVV10", "starting_structure": "a calculated one from the Alexandria database"}, "values": {"refractive_index_at_long_wavelengths": 3.28, "electronic_permittivity": 10.7, "refractive_index_at_589_nm": 3.7, "refractive_index_at_589_nm_by_polarisation": {"at 6° from c": 3.59, "along b": 3.67, "nearly perpendicular to the bc plane": 3.86}, "birefringence_at_long_wavelengths": 0.364, "birefringence_at_589_nm": 0.273, "abbe_number": null, "onset_of_direct_absorption_at_1_per_μm_eV": 0.94, "onset_above_band_gap_eV": 0.21, "onset_of_direct_absorption_at_10_per_μm_eV": 1.85, "direct_absorption_at_589_nm_per_μm": 15, "efficiency_of_an_ideal_solar_cell_0.5_μm_thick_by_direct_absorption_percent": 19.9}, "ground_state": {"method": "r²SCAN+rVV10", "program": "dft", "energy_above_hull_meV_per_atom": 14, "magnetic_order": "none"}, "notes_on_the_results": {"notes": ["Every transition is moved up by 0.27 eV, which makes the least direct gap 0.80 eV, as in HSE06. The band gap in HSE06 is 0.73 eV, and without phonons nothing is absorbed between the two.", "The transition across r²SCAN+rVV10's least direct gap, at the zone-boundary point k = (1, 0, 0), is weak: its Kane energy 2|p|²/m is 0.22 eV, as a mean over polarisations. The first transition at that point whose mean Kane energy is 1 eV or more lies 1.65 eV higher.", "Some polarisation reaches 1 per μm at 0.85 eV, and at 1.61 eV all of them do, a spread of 0.76 eV. The first polarisation lies at 7° from c and the last along a, 76° apart.", "Up to 8 eV, the mean ε₂, smoothed by 0.1 eV, has a peak of 15 at 4.0 eV.", "Light of 589 nm lies above the direct gap, so the index there is the real part of a complex one, which we haven't tested and which can change fast with the wavelength. The mean index doesn't rise from 656 nm to 486, where it is 3.91 and 3.77, so it has no Abbe number.", "Sunlight (AM1.5G) offers 58.9 mA/cm² above the band gap of 0.73 eV, of which a film 500 nm thick on a mirror, with no reflection at its front, absorbs 48.4 by direct transitions. With only the radiative loss of a perfect absorber with that gap, a film's efficiency would be 19.9%.", "The onsets share the error of HSE06's gap. In our tests on 27 semiconductors to which it gave under 1 eV, HSE06 missed the measured gap by 0.2 eV on average.", "The remaining notes are on the crystal's structure and ground state.", "In r²SCAN+rVV10, a gap as narrow as this crystal's is often half the real one, or less."]}, "run_times": {"this_property": ["HSE06 single point with band energies (9 atoms, 72 k-points, bands at 5 k-points): 40 s on 16 vCPUs (AMD EPYC).", "r²SCAN+rVV10 single point with independent-particle optics, 2 runs (9 atoms, 135 k-points): 35 s (1 k-point for the optics, 30 empty bands) and 19 min (63 empty bands, k·p interpolation between the k-points) on 4 vCPUs (AMD EPYC).", "Together these used 88 vCPU-minutes."]}}